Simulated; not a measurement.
{"material": "amorphous Y₀.₆Si₀.₄O₁.₇ on Ga₂AsP", "family": "amorphous insulators on silicon, germanium and other cubic channels", "design": {"channel": "Ga2AsP", "host": "Y", "guest": "Si", "share": 0.4, "nitrogen": 0}, "what": "one periodic stack of amorphous Y₀.₆Si₀.₄O₁.₇ and Ga₂AsP(001), with two interfaces", "formula": "Ga48Y28As20O92P20Si19", "method": "A stack is periodic, with two abrupt interfaces on Ga₂AsP(001), and has no native oxide, interlayer, hydrogen or fixed charge. Both of the channel's faces end in Ga. The insulator has just enough extra anions to take the electrons of the faces' cut bonds. The channel is an unstrained, ordered cell of eight atoms, and not a random alloy. The insulator was melted and quenched between the faces by the learned potential PET-MAD, with every mass set to 25 u, under restraints that keep the channel whole, its back bonds free of anions, the anions apart and the film unpolarised. Then r²SCAN relaxed it for up to about eight steps at one k-point, with the channel's inner planes held, and lined up the two sides by the potentials at their atoms. The insulator's edges are medians over 6 cells of the glass alone, which PET-MAD quenched and r²SCAN relaxed. They are from PBE0 with 1/ε∞ of exact exchange, in one snapshot of PET-MAD's zero-point and 300 K vibrations. The channel's edges are HSE06's at r²SCAN's lattice, with the valence edge raised as spin–orbit coupling raises r²SCAN's. The code is our DFT code, but for the channel's lattice and spin–orbit shift and the glass's ε∞, which are VASP's.", "check_against_measurements": {"summary": "This method failed its check, against internal photoemission from one group on 12 channels and photoemission from seven groups on silicon. Between channels, a change in the insulator's conduction edge over the channel's valence edge was 0.68 eV off (root mean square), where 0.5 was allowed and predicting no change gives 0.70. A change of insulator was 0.69 eV off for electrons, against 0.64, and 0.87 for holes, against 0.92. Without silica, both were about twice as far off as predicting no change. Against internal photoemission, the conduction edges of insulators other than silica lay 0.5 eV too low on silicon, on average, and 0.5 eV too high on germanium. Barriers for holes were 0.7 eV too high on average, and Al₂O₃'s and HfO₂'s on silicon 0.9 to 2.3 eV too high. Nine of the alloy channels weren't compared, SiGe among them. The channel's gap, which the barrier for electrons subtracts, is unchecked, as are the density, the permittivity and the bonds.", "properties": {}}, "caveats": ["The potential feels no long-range field, and it sets where the ions near the interface end up, and so the interface's dipole. Melting eight pairs again in r²SCAN moved their mean barriers by up to 0.7 eV, and the standard errors leave that out.", "A stack has a gap if r²SCAN gives it over 0.3 eV at its one k-point. The others are averaged in, and the mean is unsound if they are the majority.", "By our own rule, a cell is partly crystallised if its cations' strongest Bragg peak is over half a perfect crystal's. Glassy ones have 0.15 to 0.4 of it, and some lie between.", "The hybrid's gaps of these glasses can miss those of real films by about 2 eV either way. Silica's is 9.9 eV against a measured 8.9 (Afanas'ev and Stesmans, 2000)."], "this_stack": {"electron_barrier_ev": 2.297, "hole_barrier_ev": 2.795, "r2scan_gap_at_one_k_point_ev": 2.107}, "mean_of_all_stacks": {"electron_barrier_ev": 2.243, "hole_barrier_ev": 2.848, "percent_with_a_gap": 100.0}, "partly_crystallised": false, "strongest_bragg_peak_of_the_cations": 0.237, "mean_atom_of_the_channel_faces": {"bonds_to_insulator_anions": 2.0, "bonds_to_insulator_cations": 0.0, "bonds_along_the_face": 0.0, "share_with_under_four_bonds": 0.0}, "largest_force_left_ev_angstrom": 0.059, "quench_ps": 13.8, "structure_from_learned_potential": {"lattice_angstrom": [[11.115, 0.0, 0.0], [0.0, 11.115, 0.0], [0.0, 0.0, 31.624]], "sites_fractional": [["Ga", 0.0516, 0.0226, 0.4375], ["Ga", 0.251, 0.2544, 0.4418], ["Ga", 0.0099, 0.5027, 0.4342], ["Ga", 0.2367, 0.7348, 0.4339], ["Ga", 0.4708, 0.942, 0.4441], ["Ga", 0.7708, 0.2988, 0.4483], ["Ga", 0.5416, 0.5363, 0.4356], ["Ga", 0.7521, 0.7583, 0.4395], ["P", 0.1305, 0.3723, 0.3946], ["As", 0.3848, 0.12, 0.4024], ["P", 0.1302, 0.8751, 0.3923], ["As", 0.3809, 0.6223, 0.3941], ["P", 0.6376, 0.3839, 0.3965], ["As", 0.8762, 0.1308, 0.4044], ["P", 0.6206, 0.8694, 0.3954], ["As", 0.8807, 0.6339, 0.3948], ["Ga", 0.001, 0.2463, 0.3534], ["Ga", 0.2551, 0.0076, 0.352], ["Ga", 0.0053, 0.7541, 0.3498], ["Ga", 0.2468, 0.4979, 0.3509], ["Ga", 0.5073, 0.2494, 0.3545], ["Ga", 0.7469, 0.0051, 0.3551], ["Ga", 0.5065, 0.7504, 0.3498], ["Ga", 0.7517, 0.5061, 0.3509], ["P", 0.125, 0.125, 0.3075], ["As", 0.375, 0.375, 0.3075], ["P", 0.125, 0.625, 0.3075], ["As", 0.375, 0.875, 0.3075], ["P", 0.625, 0.125, 0.3075], ["As", 0.875, 0.375, 0.3075], ["P", 0.625, 0.625, 0.3075], ["As", 0.875, 0.875, 0.3075], ["Ga", 0.0044, 0.0, 0.2636], ["Ga", 0.2456, 0.25, 0.2636], ["Ga", 0.0044, 0.5, 0.2636], ["Ga", 0.2456, 0.75, 0.2636], ["Ga", 0.5044, 0.0, 0.2636], ["Ga", 0.7456, 0.25, 0.2636], ["Ga", 0.5044, 0.5, 0.2636], ["Ga", 0.7456, 0.75, 0.2636], ["P", 0.125, 0.375, 0.2197], ["As", 0.375, 0.125, 0.2197], ["P", 0.125, 0.875, 0.2197], ["As", 0.375, 0.625, 0.2197], ["P", 0.625, 0.375, 0.2197], ["As", 0.875, 0.125, 0.2197], ["P", 0.625, 0.875, 0.2197], ["As", 0.875, 0.625, 0.2197], ["Ga", 0.0044, 0.25, 0.1757], ["Ga", 0.2456, 0.0, 0.1757], ["Ga", 0.0044, 0.75, 0.1757], ["Ga", 0.2456, 0.5, 0.1757], ["Ga", 0.5044, 0.25, 0.1757], ["Ga", 0.7456, 0.0, 0.1757], ["Ga", 0.5044, 0.75, 0.1757], ["Ga", 0.7456, 0.5, 0.1757], ["P", 0.125, 0.125, 0.1318], ["As", 0.375, 0.375, 0.1318], ["P", 0.125, 0.625, 0.1318], ["As", 0.375, 0.875, 0.1318], ["P", 0.625, 0.125, 0.1318], ["As", 0.875, 0.375, 0.1318], ["P", 0.625, 0.625, 0.1318], ["As", 0.875, 0.875, 0.1318], ["Ga", 0.0063, 0.9955, 0.0866], ["Ga", 0.25, 0.2488, 0.0865], ["Ga", 0.0084, 0.4951, 0.0866], ["Ga", 0.2433, 0.7519, 0.085], ["Ga", 0.5054, 0.9983, 0.0871], ["Ga", 0.7561, 0.246, 0.089], ["Ga", 0.5016, 0.5019, 0.0883], ["Ga", 0.7476, 0.7497, 0.087], ["P", 0.132, 0.3705, 0.0402], ["As", 0.3791, 0.1222, 0.0412], ["P", 0.1129, 0.8649, 0.0374], ["As", 0.3763, 0.6265, 0.0407], ["P", 0.6338, 0.377, 0.0497], ["As", 0.893, 0.1318, 0.0432], ["P", 0.6285, 0.8768, 0.042], ["As", 0.8762, 0.6195, 0.044], ["Ga", 0.0329, 0.2351, 0.9913], ["Ga", 0.2218, 0.0131, 0.0008], ["Ga", 0.0004, 0.7081, 0.9891], ["Ga", 0.2416, 0.5063, 0.9963], ["Ga", 0.544, 0.233, 0.0066], ["Ga", 0.754, 0.0113, 0.0037], ["Ga", 0.5218, 0.7382, 0.9981], ["Ga", 0.7299, 0.509, 0.0013], ["O", 0.9972, 0.5274, 0.6852], ["Y", 0.3403, 0.4679, 0.651], ["O", 0.1379, 0.5133, 0.8734], ["O", 0.0651, 0.9343, 0.4928], ["O", 0.808, 0.0106, 0.6646], ["O", 0.723, 0.342, 0.8705], ["Y", 0.5281, 0.3449, 0.8408], ["Si", 0.1119, 0.5981, 0.7047], ["O", 0.4182, 0.2663, 0.8996], ["Si", 0.8988, 0.2518, 0.6169], ["O", 0.7808, 0.8651, 0.8115], ["O", 0.5166, 0.385, 0.6384], ["O", 0.9322, 0.7661, 0.6245], ["O", 0.759, 0.1975, 0.6162], ["O", 0.5049, 0.4884, 0.897], ["O", 0.5148, 0.7195, 0.7611], ["O", 0.4369, 0.9734, 0.8943], ["O", 0.7711, 0.6409, 0.5335], ["O", 0.7567, 0.7925, 0.7259], ["O", 0.5601, 0.7519, 0.8405], ["O", 0.5235, 0.2773, 0.7734], ["O", 0.333, 0.4243, 0.8389], ["O", 0.5874, 0.0341, 0.7588], ["Si", 0.0863, 0.2487, 0.6863], ["O", 0.582, 0.0873, 0.6509], ["O", 0.3832, 0.9252, 0.5788], ["Y", 0.0952, 0.1614, 0.8092], ["O", 0.7293, 0.4264, 0.6898], ["Y", 0.0106, 0.565, 0.8018], ["Y", 0.0724, 0.173, 0.5307], ["O", 0.1406, 0.8297, 0.5875], ["O", 0.8392, 0.858, 0.4737], ["O", 0.2213, 0.6291, 0.672], ["O", 0.1878, 0.0322, 0.8521], ["O", 0.2482, 0.0846, 0.5463], ["O", 0.9239, 0.9189, 0.8796], ["O", 0.0482, 0.7267, 0.7221], ["Si", 0.4387, 0.0835, 0.6622], ["O", 0.2804, 0.7872, 0.8931], ["O", 0.6636, 0.1395, 0.9819], ["Y", 0.2086, 0.854, 0.8287], ["Si", 0.4521, 0.7586, 0.8043], ["O", 0.6368, 0.6334, 0.978], ["Si", 0.6375, 0.5801, 0.518], ["O", 0.7472, 0.0706, 0.8985], ["O", 0.8874, 0.4163, 0.4678], ["O", 0.1497, 0.5375, 0.7494], ["Y", 0.2532, 0.8749, 0.5283], ["O", 0.3626, 0.1282, 0.621], ["Si", 0.7823, 0.4394, 0.838], ["O", 0.8595, 0.5764, 0.7573], ["O", 0.1926, 0.3476, 0.6782], ["Y", 0.2548, 0.3593, 0.7496], ["O", 0.1968, 0.9009, 0.7571], ["Y", 0.2167, 0.4978, 0.5163], ["O", 0.7019, 0.9736, 0.5894], ["Y", 0.8697, 0.3733, 0.7343], ["O", 0.3788, 0.4748, 0.5629], ["Y", 0.3714, 0.0237, 0.7501], ["O", 0.565, 0.9604, 0.4894], ["Si", 0.1936, 0.3912, 0.8502], ["O", 0.0495, 0.2654, 0.7362], ["O", 0.5154, 0.5071, 0.4919], ["O", 0.9514, 0.2997, 0.9462], ["Y", 0.6894, 0.4498, 0.6216], ["O", 0.4216, 0.1736, 0.7013], ["O", 0.3101, 0.6811, 0.5372], ["O", 0.9848, 0.1529, 0.5947], ["O", 0.2617, 0.1699, 0.7749], ["O", 0.4016, 0.4419, 0.7139], ["Si", 0.6203, 0.1651, 0.779], ["O", 0.1225, 0.3774, 0.806], ["Y", 0.9022, 0.4803, 0.537], ["Si", 0.4142, 0.62, 0.5665], ["O", 0.3255, 0.4518, 0.947], ["O", 0.7409, 0.2068, 0.7522], ["O", 0.8853, 0.3862, 0.8069], ["Y", 0.601, 0.9565, 0.8559], ["Y", 0.2704, 0.1225, 0.9051], ["O", 0.7824, 0.4643, 0.9479], ["Y", 0.0074, 0.9869, 0.6466], ["O", 0.9088, 0.6793, 0.9407], ["O", 0.6633, 0.4943, 0.8144], ["Y", 0.3375, 0.5985, 0.8821], ["O", 0.657, 0.6394, 0.4659], ["Si", 0.7121, 0.0611, 0.631], ["O", 0.8752, 0.3803, 0.5948], ["Si", 0.8137, 0.9466, 0.9129], ["Y", 0.3038, 0.8096, 0.64], ["Y", 0.85, 0.6609, 0.6882], ["O", 0.399, 0.9505, 0.6783], ["O", 0.3183, 0.3424, 0.4856], ["O", 0.4046, 0.6508, 0.6162], ["Y", 0.669, 0.0727, 0.5249], ["O", 0.665, 0.4509, 0.5454], ["O", 0.9486, 0.2756, 0.665], ["Si", 0.374, 0.073, 0.5738], ["O", 0.1132, 0.5866, 0.9705], ["Si", 0.9194, 0.8929, 0.8285], ["O", 0.4056, 0.9006, 0.8056], ["O", 0.1642, 0.2662, 0.8736], ["O", 0.0746, 0.3693, 0.5296], ["Si", 0.4472, 0.3851, 0.9287], ["O", 0.1531, 0.1378, 0.9689], ["O", 0.8812, 0.057, 0.5174], ["O", 0.7227, 0.6381, 0.6327], ["Si", 0.3701, 0.8693, 0.9221], ["O", 0.9797, 0.9481, 0.7166], ["O", 0.9252, 0.838, 0.5515], ["Y", 0.7557, 0.2562, 0.9314], ["O", 0.0341, 0.6224, 0.5595], ["O", 0.4855, 0.1446, 0.5507], ["O", 0.8542, 0.5483, 0.8645], ["Si", 0.9241, 0.9197, 0.5083], ["Si", 0.0171, 0.7515, 0.5824], ["O", 0.5508, 0.6634, 0.551], ["O", 0.1542, 0.8771, 0.6741], ["O", 0.0138, 0.779, 0.8198], ["Y", 0.555, 0.3316, 0.7054], ["Y", 0.7222, 0.6485, 0.9149], ["O", 0.1244, 0.1193, 0.6704], ["O", 0.5499, 0.3398, 0.9608], ["Y", 0.7965, 0.9743, 0.7417], ["O", 0.1393, 0.6051, 0.4612], ["O", 0.2877, 0.9543, 0.9519], ["O", 0.6662, 0.2462, 0.4905], ["Y", 0.4961, 0.3343, 0.524], ["O", 0.332, 0.6838, 0.8193], ["O", 0.8525, 0.9488, 0.9621], ["O", 0.4566, 0.7734, 0.9456], ["Y", 0.9801, 0.4959, 0.9248], ["O", 0.7111, 0.8433, 0.9036], ["O", 0.6109, 0.1488, 0.8301], ["O", 0.9542, 0.0131, 0.8013], ["Y", 0.6973, 0.6893, 0.7827], ["Si", 0.0991, 0.8664, 0.7216], ["O", 0.1296, 0.1522, 0.4628], ["Y", 0.7407, 0.7682, 0.5858], ["O", 0.3317, 0.8522, 0.4637]]}, "structure_after_r2scan": {"lattice_angstrom": [[11.115, 0.0, 0.0], [0.0, 11.115, 0.0], [0.0, 0.0, 31.624]], "sites_fractional": [["Ga", 0.0412, 0.0183, 0.4372], ["Ga", 0.24, 0.2478, 0.442], ["Ga", 0.9996, 0.5015, 0.4344], ["Ga", 0.2261, 0.7325, 0.4333], ["Ga", 0.4555, 0.9394, 0.4436], ["Ga", 0.7623, 0.2975, 0.4486], ["Ga", 0.5314, 0.5327, 0.4349], ["Ga", 0.7364, 0.7604, 0.4413], ["P", 0.123, 0.3711, 0.395], ["As", 0.3776, 0.1189, 0.402], ["P", 0.1242, 0.875, 0.3912], ["As", 0.3736, 0.6213, 0.3939], ["P", 0.6323, 0.3832, 0.3962], ["As", 0.8695, 0.129, 0.4045], ["P", 0.6107, 0.8698, 0.3954], ["As", 0.8727, 0.6385, 0.3967], ["Ga", 0.9976, 0.2434, 0.3533], ["Ga", 0.2516, 0.0052, 0.3516], ["Ga", 0.0017, 0.7511, 0.3497], ["Ga", 0.2426, 0.4948, 0.3509], ["Ga", 0.5048, 0.2476, 0.3543], ["Ga", 0.7428, 0.0025, 0.355], ["Ga", 0.5027, 0.7471, 0.3496], ["Ga", 0.7497, 0.506, 0.3514], ["P", 0.125, 0.125, 0.3075], ["As", 0.375, 0.375, 0.3075], ["P", 0.125, 0.625, 0.3075], ["As", 0.375, 0.875, 0.3075], ["P", 0.625, 0.125, 0.3075], ["As", 0.875, 0.375, 0.3075], ["P", 0.625, 0.625, 0.3075], ["As", 0.875, 0.875, 0.3075], ["Ga", 0.0044, 0.0, 0.2636], ["Ga", 0.2456, 0.25, 0.2636], ["Ga", 0.0044, 0.5, 0.2636], ["Ga", 0.2456, 0.75, 0.2636], ["Ga", 0.5044, 0.0, 0.2636], ["Ga", 0.7456, 0.25, 0.2636], ["Ga", 0.5044, 0.5, 0.2636], ["Ga", 0.7456, 0.75, 0.2636], ["P", 0.125, 0.375, 0.2197], ["As", 0.375, 0.125, 0.2197], ["P", 0.125, 0.875, 0.2197], ["As", 0.375, 0.625, 0.2197], ["P", 0.625, 0.375, 0.2197], ["As", 0.875, 0.125, 0.2197], ["P", 0.625, 0.875, 0.2197], ["As", 0.875, 0.625, 0.2197], ["Ga", 0.0044, 0.25, 0.1757], ["Ga", 0.2456, 0.0, 0.1757], ["Ga", 0.0044, 0.75, 0.1757], ["Ga", 0.2456, 0.5, 0.1757], ["Ga", 0.5044, 0.25, 0.1757], ["Ga", 0.7456, 0.0, 0.1757], ["Ga", 0.5044, 0.75, 0.1757], ["Ga", 0.7456, 0.5, 0.1757], ["P", 0.125, 0.125, 0.1318], ["As", 0.375, 0.375, 0.1318], ["P", 0.125, 0.625, 0.1318], ["As", 0.375, 0.875, 0.1318], ["P", 0.625, 0.125, 0.1318], ["As", 0.875, 0.375, 0.1318], ["P", 0.625, 0.625, 0.1318], ["As", 0.875, 0.875, 0.1318], ["Ga", 0.0061, 0.9953, 0.0866], ["Ga", 0.2485, 0.2487, 0.0865], ["Ga", 0.0073, 0.4961, 0.0868], ["Ga", 0.2422, 0.7517, 0.0852], ["Ga", 0.504, 0.9992, 0.0871], ["Ga", 0.7546, 0.2464, 0.0892], ["Ga", 0.5002, 0.5032, 0.0885], ["Ga", 0.7459, 0.7501, 0.0871], ["P", 0.1275, 0.3697, 0.0411], ["As", 0.3755, 0.1216, 0.0412], ["P", 0.1098, 0.8631, 0.0378], ["As", 0.3726, 0.625, 0.041], ["P", 0.6301, 0.3758, 0.0504], ["As", 0.8894, 0.1307, 0.0437], ["P", 0.6247, 0.8758, 0.0424], ["As", 0.8715, 0.6176, 0.0445], ["Ga", 0.0264, 0.2346, 0.9921], ["Ga", 0.2169, 0.0131, 0.0015], ["Ga", 0.9942, 0.7074, 0.9896], ["Ga", 0.2351, 0.5054, 0.9972], ["Ga", 0.5389, 0.2332, 0.0073], ["Ga", 0.749, 0.0108, 0.0043], ["Ga", 0.5159, 0.7383, 0.9982], ["Ga", 0.7237, 0.5071, 0.0019], ["O", 0.9736, 0.5317, 0.683], ["Y", 0.3171, 0.4708, 0.6489], ["O", 0.1306, 0.5119, 0.8751], ["O", 0.0459, 0.9206, 0.4898], ["O", 0.7864, 0.0113, 0.6638], ["O", 0.7125, 0.3372, 0.8705], ["Y", 0.5164, 0.3449, 0.8406], ["Si", 0.0891, 0.5993, 0.7029], ["O", 0.4102, 0.2664, 0.9005], ["Si", 0.8779, 0.2516, 0.6157], ["O", 0.7666, 0.867, 0.8122], ["O", 0.4957, 0.3891, 0.6369], ["O", 0.9131, 0.7726, 0.6252], ["O", 0.7385, 0.1974, 0.6151], ["O", 0.4959, 0.489, 0.8978], ["O", 0.4988, 0.708, 0.7621], ["O", 0.428, 0.9719, 0.8944], ["O", 0.7538, 0.6401, 0.5334], ["O", 0.7359, 0.7935, 0.727], ["O", 0.543, 0.7543, 0.8402], ["O", 0.5206, 0.2831, 0.7722], ["O", 0.323, 0.4235, 0.8395], ["O", 0.567, 0.0368, 0.7568], ["Si", 0.0645, 0.2507, 0.6844], ["O", 0.5611, 0.0858, 0.6497], ["O", 0.3662, 0.9225, 0.5777], ["Y", 0.0838, 0.1593, 0.8108], ["O", 0.7066, 0.4201, 0.6895], ["Y", 0.9936, 0.5642, 0.8005], ["Y", 0.0598, 0.1773, 0.5307], ["O", 0.1222, 0.8321, 0.5872], ["O", 0.8027, 0.8685, 0.4787], ["O", 0.199, 0.6301, 0.6707], ["O", 0.1796, 0.0313, 0.8526], ["O", 0.2333, 0.0817, 0.5447], ["O", 0.9126, 0.9126, 0.8801], ["O", 0.0288, 0.7274, 0.7221], ["Si", 0.4176, 0.0832, 0.6607], ["O", 0.27, 0.7871, 0.8935], ["O", 0.6585, 0.1397, 0.983], ["Y", 0.193, 0.8528, 0.8288], ["Si", 0.4351, 0.756, 0.804], ["O", 0.6315, 0.6329, 0.9793], ["Si", 0.6208, 0.5778, 0.5175], ["O", 0.7378, 0.0677, 0.8988], ["O", 0.8775, 0.4157, 0.4682], ["O", 0.1259, 0.5347, 0.7471], ["Y", 0.2358, 0.8723, 0.527], ["O", 0.3437, 0.1266, 0.619], ["Si", 0.7705, 0.4377, 0.8391], ["O", 0.8398, 0.5758, 0.7565], ["O", 0.1693, 0.3495, 0.6749], ["Y", 0.2299, 0.3583, 0.7473], ["O", 0.1766, 0.9014, 0.7569], ["Y", 0.2094, 0.4921, 0.5136], ["O", 0.6839, 0.9734, 0.5881], ["Y", 0.8485, 0.3706, 0.734], ["O", 0.3641, 0.4739, 0.562], ["Y", 0.3523, 0.023, 0.7491], ["O", 0.5434, 0.9553, 0.4902], ["Si", 0.1834, 0.3913, 0.8504], ["O", 0.0321, 0.2704, 0.7347], ["O", 0.4999, 0.5038, 0.491], ["O", 0.944, 0.2985, 0.9472], ["Y", 0.6701, 0.451, 0.6212], ["O", 0.3998, 0.174, 0.6997], ["O", 0.2925, 0.6792, 0.5359], ["O", 0.967, 0.1546, 0.5943], ["O", 0.2466, 0.1709, 0.7746], ["O", 0.3762, 0.4425, 0.712], ["Si", 0.6075, 0.1638, 0.7784], ["O", 0.1098, 0.3789, 0.8066], ["Y", 0.8892, 0.4833, 0.5371], ["Si", 0.3963, 0.6194, 0.5656], ["O", 0.3181, 0.4508, 0.9484], ["O", 0.736, 0.1944, 0.7545], ["O", 0.8698, 0.3875, 0.8061], ["Y", 0.5913, 0.9551, 0.8563], ["Y", 0.2623, 0.1224, 0.9054], ["O", 0.7745, 0.4617, 0.9486], ["Y", 0.9864, 0.9878, 0.646], ["O", 0.9002, 0.6763, 0.9421], ["O", 0.6511, 0.4973, 0.8174], ["Y", 0.3274, 0.598, 0.8827], ["O", 0.6432, 0.6367, 0.4657], ["Si", 0.6915, 0.0613, 0.6297], ["O", 0.856, 0.3803, 0.5938], ["Si", 0.8032, 0.9432, 0.9133], ["Y", 0.2818, 0.8107, 0.6385], ["Y", 0.8288, 0.6654, 0.6879], ["O", 0.3775, 0.9509, 0.6774], ["O", 0.3072, 0.3341, 0.4863], ["O", 0.3836, 0.6518, 0.615], ["Y", 0.6572, 0.0661, 0.5221], ["O", 0.6485, 0.4493, 0.545], ["O", 0.9254, 0.2745, 0.6642], ["Si", 0.3592, 0.0699, 0.5719], ["O", 0.1055, 0.5851, 0.972], ["Si", 0.9063, 0.8899, 0.8287], ["O", 0.3872, 0.8969, 0.8034], ["O", 0.1547, 0.2656, 0.8738], ["O", 0.0628, 0.3725, 0.5298], ["Si", 0.4396, 0.3852, 0.9295], ["O", 0.1478, 0.1386, 0.9705], ["O", 0.876, 0.0622, 0.5172], ["O", 0.7042, 0.639, 0.6322], ["Si", 0.3608, 0.8683, 0.9223], ["O", 0.9594, 0.9482, 0.7162], ["O", 0.9074, 0.8418, 0.5519], ["Y", 0.7484, 0.2545, 0.9318], ["O", 0.0116, 0.6256, 0.5615], ["O", 0.4724, 0.1402, 0.5497], ["O", 0.8452, 0.5434, 0.866], ["Si", 0.9078, 0.9219, 0.5083], ["Si", 0.9974, 0.7557, 0.583], ["O", 0.5333, 0.6611, 0.5504], ["O", 0.1338, 0.8782, 0.6736], ["O", 0.9974, 0.7733, 0.8199], ["Y", 0.5288, 0.3332, 0.7033], ["Y", 0.7144, 0.6452, 0.916], ["O", 0.1033, 0.1198, 0.6704], ["O", 0.5422, 0.3406, 0.9618], ["Y", 0.7768, 0.9763, 0.7404], ["O", 0.1296, 0.6037, 0.4604], ["O", 0.2801, 0.9547, 0.9523], ["O", 0.6559, 0.2426, 0.4901], ["Y", 0.4862, 0.33, 0.5237], ["O", 0.3149, 0.6825, 0.8198], ["O", 0.8449, 0.9474, 0.9622], ["O", 0.4466, 0.7721, 0.9463], ["Y", 0.973, 0.4946, 0.9257], ["O", 0.6998, 0.8403, 0.9048], ["O", 0.5924, 0.1454, 0.8293], ["O", 0.9488, 0.0093, 0.8032], ["Y", 0.6813, 0.6889, 0.7836], ["Si", 0.0794, 0.8671, 0.7211], ["O", 0.119, 0.1461, 0.4633], ["Y", 0.7205, 0.7683, 0.5847], ["O", 0.3169, 0.8506, 0.4634]]}, "definitions": "The barrier for holes is the channel's valence edge less the insulator's, and that for electrons is the insulator's conduction edge less the channel's. By our own rule, the glass's valence edge passes over one filled level for every 20 anions, which in oxides usually puts it 0.2 to 0.7 eV under the highest, and with nitrogen can put it further. Its conduction edge passes over up to as many empty levels that are spread over fewer than ten atoms.", "run_times": ["r²SCAN and HSE06 on the channel's crystal in our DFT code (8 atoms): 49 s on 16 vCPUs (AMD EPYC).", "melt, quench and vibrations of the glass with PET-MAD, 6 runs (108 atoms): 786 to 2,354 s each on 4 vCPUs (AMD EPYC, Intel Xeon).", "r²SCAN relaxation of the glass in our DFT code, 6 runs (108 atoms): 112 to 362 s each on 16 vCPUs (AMD EPYC, Intel Xeon).", "levels of the glass in our DFT code, once with HSE06 and twice with dielectric-dependent PBE0, 6 runs (108 atoms): 221 to 355 s each on 16 vCPUs (AMD EPYC, Intel Xeon).", "melt and quench of the insulator on the channel with PET-MAD, 10 runs (227 atoms): 873 to 2,017 s each on 16 vCPUs (AMD EPYC).", "r²SCAN relaxation of the stack in our DFT code, 10 runs (227 atoms): 156 to 413 s each on 16 vCPUs (AMD EPYC, Intel Xeon)."]}